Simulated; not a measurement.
{"formula": "Ba5Sr5In2", "space_group": "C2/m", "property": "Bader charges", "method": {"name": "r²SCAN, with Bader's analysis of the density", "program": "our DFT code", "known_error": "In our tests on over 100 crystals, our DFT code's and VASP's mean charges of an element differed by 0.01 e in the median, and by about 0.3 e at most, in perchlorates, where our DFT code's match a calculation with all the electrons."}, "notes": ["Sites are numbered by element in the order of the structure's list, and are given only where an element's atoms differ by 0.05 e or more.", "A Bader charge is not an oxidation state: in a salt it's usually smaller, and in an alloy it also counts how the atoms share the space.", "Our own script averages the atoms' charges, and gives any maximum of the density on a bond between two like atoms of a non-metal or metalloid to those atoms."], "caution": "Some of these results are doubtful; see the notes after them.", "structure": {"cell": {"a": 19.034, "b": 5.951, "c": 12.556, "beta": 120.37}, "sites": [["Ba", "2a", 0, 0, 0], ["Ba", "4i", 0.1166, 0, 0.8093], ["Ba", "4i", 0.1694, 0, 0.5071], ["Sr", "2d", 0, 0.5, 0.5], ["Sr", "4i", 0.2403, 0, 0.17], ["Sr", "4i", 0.4267, 0, 0.7877], ["In", "4i", 0.3603, 0, 1.0019]], "relaxed_in": "r²SCAN", "starting_structure": "a calculated one from the Alexandria database"}, "values": {"mean_charges_e": null}, "ground_state": {"method": "r²SCAN", "program": "our DFT code", "energy_above_hull_meV_per_atom": 72, "magnetic_order": "ferrimagnetic"}, "notes_on_the_results": {"notes": ["A run for this analysis departs from the ground state's: a moment differs by 0.20 μB. So one of the two isn't converged, or they are in different states. For that reason its figures, which follow, don't count as the crystal's values.", "Bader charges, in e, as each element's mean: Ba +0.53, Sr +0.42 and In −2.40.", "Where an element's atoms differ, their charges by site are: Ba1 +0.17, Ba2 +0.79, Ba3 +0.46, Sr1 −0.35, Sr2 +0.84 and Sr3 +0.40.", "The atoms' regions have mean volumes, in Å³, of: Ba 48.4, Sr 47.3 and In 67.4.", "The remaining notes are on the crystal's structure and ground state.", "DFT often gives a metal weak moments that the real one lacks, so this one's may not be real."]}, "run_times": {"this_property": ["Our DFT code, r²SCAN single point with Bader charges, 2 runs (12 atoms, 144 k-points, spin-polarised): 3.9 to 5.4 min each on 16 vCPUs (AMD EPYC)."]}}